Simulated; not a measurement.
{"step": "CCO* → C2* + O*", "face": "Ir(100)", "about": "Part of a network of reactions for the thermal atomic layer deposition of Ir on itself. The slab was cut from the crystal at rev-vdW-DF2's lattice (a = 3.859 Å), and is 7.7 Å thick, with its lowest 60% of atoms held. In rev-vdW-DF2 its surface energy is 22% above that of the lowest face that was tried, (111). In rev-vdW-DF2's tests of this slab with Cl, CO and an adatom, a finer k-mesh than the energies' moved an energy of adsorption by up to 0.009 eV (0.5%), a wider cell (where the site was the same) by 0.02 eV (0.9%), and more held layers by 0.06 eV (3.3%), where the percentages are of those energies' mean size. This face is as it was cut. A real clean Ir(100) takes on a denser, nearly hexagonal top layer, which many adsorbates undo, and which wasn't calculated.", "method": "Plane-wave PAW DFT in our DFT code. rev-vdW-DF2 made the structures and vibrations, from starts that learned potentials proposed, and r²SCAN+rVV10, optB88-vdW and RPBE are single points on those structures. optB88-vdW is close kin to rev-vdW-DF2, so their agreement shows little, and RPBE has no dispersion, so it binds large fragments too weakly. A star marks what is adsorbed. Each fragment is alone in its cell on a clean face, where a film that grows is crowded and rough. Energies are electronic, with no zero-point energy unless they say so. The slab is Ir80, with its lowest 48 atoms held, in a cell of 1.19 nm² by 25 Å, with a dipole correction. Its k-mesh is 2×2 shifted for structures and 3×3 shifted for energies, which are extrapolated from a Gaussian smearing of 0.2 eV. Each energy had a search for lower electronic states. rev-vdW-DF2's also tested for a magnet, and the other methods have spin only where it found one. Wavenumbers are with the slab held still, so by the reduced mass the stretch of a bond to one of its atoms is too low, by up to about half where that atom is much the lighter. Reactants and products are each at their lowest found, and apart, from runs that aren't among those timed here. Atoms count as bonded within 1.22 times the sum of their covalent radii plus 0.1 Å, and hollows of different stacking aren't told apart.", "search": "The learned potential PET-MAD began 18 scans and 40 guesses with the bonds half made, and refined the lowest, which it also tried at 24 other places. Another learned potential climbed from 32 copies of the lowest tops. DFT tried 3 of the lowest paths, and a lower one may exist. Moves between sites and conformers are taken to be faster than the step. One calculator jumped between all these structures, which is the likely cause of any warning on its trajectory's energy.", "known_errors": ["Against 15 barriers of small molecules on Ru, Rh, Ir and NiAl, derived from measurements (three are those of functionals that match molecular beams, one of them RPBE), the mean absolute error was 0.41 eV (46% of the mean size) in rev-vdW-DF2, 0.50 (55%) in r²SCAN+rVV10, 0.35 (39%) in optB88-vdW and 0.16 (18%) in RPBE. On average rev-vdW-DF2 put the 7 from the gas 0.56 eV (77%) too low, the 5 splittings on the surface 0.29 eV (31%) too low and the 3 recombinations 0.28 eV (22%) too high. In rev-vdW-DF2, 29 differences between them of over 0.2 eV (0.87 on average) were 58% off, and 86% had the right sign. So rev-vdW-DF2 missed our pass mark (0.2 eV and 25%, with differences under 50% off and 85% right in sign). RPBE met it. Trends between faces are barely tested. No measured case had a halogen, a precursor or a large ligand, or was on Mo or a silicide.", "No measured case had B, Si, P, a bare cluster or a C–C scission, and the error in an energy of formation grows with each atom.", "A random 162 steps were searched again on PET-MAD alone, about three times as hard and from another seed. In rev-vdW-DF2 its top was over 0.1 eV lower (about 14% of a typical barrier) in 24, and that much higher in 11. Only 10 of the lower ones were converged saddles that lead to the products, and those were at most 0.5 eV lower.", "As a test of the program alone, VASP made r²SCAN+rVV10 single points on the same structures for 1099 steps of smaller fragments without spin. Its barriers differed from our DFT code's by a mean 0.004 eV (0.6% of their mean size), and by at most 0.03."], "outcome": "The top is a saddle that was converged on DFT's forces, with a negative curvature along its mode. DFT relaxations from its two sides gave the structures before and after it. Those could stop at 0.05 eV/Å, so either may be a shelf and no true minimum.", "top_above_the_reactants_eV": {"rev-vdW-DF2": 2.5, "r²SCAN+rVV10": 2.55, "optB88-vdW": 2.52, "RPBE": 2.79, "range": "0.29 eV, 11% of their mean size (0.05 eV without RPBE)"}, "reaction_energy_eV": {"rev-vdW-DF2": 0.97, "r²SCAN+rVV10": 0.92, "optB88-vdW": 0.93, "RPBE": 1.27, "range": "0.35 eV, 34% of their mean size (0.05 eV without RPBE)", "signs": "agree"}, "rates": {"about": "By transition-state theory, at kT/h over the highest in free energy of the top and the two sides, with no tunnelling, diffusion or count of equivalent paths. Where two fragments meet, a constant is per site, and is to be multiplied by both coverages. The adsorbate's atoms vibrate harmonically on a rigid slab, with imaginary modes and those under 50 cm⁻¹ raised to that, which understates the entropy of what is loosely bound.", "°C": [200, 300, 400], "forward": {"rev-vdW-DF2_zero_point_change_to_the_top_eV": -0.09, "rev-vdW-DF2_prefactor_over_the_top_at_300_°C_per_s": "5.4e+11", "log10_rate_constant_per_s": {"rev-vdW-DF2": [-14.0, -9.5, -6.3], "r²SCAN+rVV10": [-14.5, -9.9, -6.6], "optB88-vdW": [-14.2, -9.7, -6.5], "RPBE": [-17.1, -12.0, -8.5], "range": [3.1, 2.5, 2.2], "range_without_RPBE": [0.5, 0.4, 0.3]}}, "backward": {"rev-vdW-DF2_zero_point_change_to_the_top_eV": -0.04, "rev-vdW-DF2_prefactor_over_the_top_at_300_°C_per_s": "7.7e+12", "log10_rate_constant_per_s": {"rev-vdW-DF2": [-3.1, -0.3, 1.7], "r²SCAN+rVV10": [-4.1, -1.1, 1.0], "optB88-vdW": [-3.7, -0.8, 1.3], "RPBE": [-3.0, -0.2, 1.8], "range": [1.1, 0.9, 0.8], "range_without_RPBE": [1.0, 0.8, 0.7]}}}, "in_rev-vdW-DF2": {"apart": {"CCO*": "C to 4 Ir", "C2*": "C to 2 Ir (×2)", "O*": "O to 2 Ir"}, "along_the_path": {"before": {"eV_against_the_top_on_the_structures_mesh": -2.5, "parting_C2–O3_Å": 1.16, "bonded": "C to 4 Ir"}, "top": {"eV_against_the_top_on_the_structures_mesh": 0.0, "parting_C2–O3_Å": 1.86, "bonded": "C to 3 Ir; C to 2 Ir; O to 2 Ir"}, "after": {"eV_against_the_top_on_the_structures_mesh": -1.32, "parting_C2–O3_Å": 3.24, "bonded": "C to 2 Ir (×2); O to 2 Ir"}}, "at_the_top": {"bonds_to_the_slab_Å": {"C1–Ir(s)": [2.0, 2.15, 2.33], "C2–Ir(s)": [1.94, 2.15], "O3–Ir(s)": [1.99, 2.19]}, "own_bonds_Å": {"C1–C2": 1.41}, "bader_charge_e": -1.1, "bader_charges_e": {"C1": -0.32, "C2": -0.11, "O3": -0.67}, "work_function_eV": {"clean": 5.81, "with_it": 5.92}, "d_band_centre_of_the_bonded_atoms_when_clean_eV": -2.02, "largest_move_of_a_slab_atom_Å": 0.2, "wavenumbers_cm-1": "482i 198 267 317 359 475 520 632 1097", "structure_Å": "C1 0.00 0.00 1.21; C2 0.36 1.35 1.41; O3 -0.90 2.71 1.60; Ir(s) -1.20 -1.16 0.11; Ir(s) -1.28 1.55 0.03; Ir(s) 1.53 -1.04 0.11; Ir(s) 1.73 1.71 0.08; Ir(s) -1.11 4.31 0.12"}}, "run_times": ["a search for a fragment's poses with the learned potential PET-MAD (83 atoms): 522 s on 16 vCPUs (Intel Xeon).", "a search for a step's saddles with the learned potential PET-MAD (83 atoms): 702 s on 16 vCPUs (AMD EPYC).", "rev-vdW-DF2 search for a saddle and its ends in our DFT code, with the learned potential PET-MAD choosing the steps (83 atoms): 3,887 s on 16 vCPUs (Intel Xeon).", "rev-vdW-DF2 relaxation of a slab in our DFT code (80 atoms): 58 s on 16 vCPUs (Intel Xeon).", "rev-vdW-DF2 single point on a slab in our DFT code, with a search for lower electronic states, 3 runs (80 to 83 atoms): 29 to 641 s each on 16 vCPUs (AMD EPYC).", "r²SCAN+rVV10 single point on a slab in our DFT code, with a search for lower electronic states, 2 runs (80 to 83 atoms): 193 to 274 s each on 16 vCPUs (AMD EPYC, Intel Xeon).", "optB88-vdW single point on a slab in our DFT code, with a search for lower electronic states, 2 runs (80 to 83 atoms): 49 to 212 s each on 16 vCPUs (AMD EPYC, Intel Xeon).", "RPBE single point on a slab in our DFT code, with a search for lower electronic states, 2 runs (80 to 83 atoms): 56 to 102 s each on 16 vCPUs (AMD EPYC, Intel Xeon).", "searches for saddles and their ends with a learned potential, and not DFT (83 atoms): 17 s on one shared H100.", "rev-vdW-DF2 force constants of an adsorbate by finite differences in our DFT code (83 atoms): 405 s on 16 vCPUs (AMD EPYC)."]}